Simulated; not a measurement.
{"formula": "SrLaSe2", "space_group": "R-3m", "property": "relaxed structure and formation energy", "method": {"name": "r²SCAN+rVV10", "program": "dft"}, "notes": ["A learned potential took the relaxation's first steps, and DFT finished it. No distortion of lower symmetry was looked for, except any that an order of spins or orbitals brings, so the crystal may be unstable against one.", "The hull is built from a list of measured and predicted phases of these elements, in the same method. Most of those were relaxed by a learned potential and then loosely by DFT, which in a few left the potential's cell as it was.", "The states at the Fermi level are averaged over about 0.1 eV.", "The formation energy is relative to fcc Sr (ferromagnetic in r²SCAN+rVV10, unlike the real metal; the moments lower that metal by about 8 meV per Sr atom), double hcp La and trigonal Se.", "Our list of phases has no other structure of this formula, so none was compared."], "values": {"formation_energy_eV_per_atom": -2.283, "energy_above_hull_meV_per_atom": 48, "cohesive_energy_eV_per_atom": 5.18, "band_gap_eV": 0.0, "states_at_fermi_level_per_eV_per_atom": 0.44, "unenhanced_sommerfeld_coefficient_mJ_per_K2_per_mol_of_atoms": 1.04, "density_g_per_cm3": 5.51, "volume_Å3_per_atom": 28.99, "magnetic_order": "none", "dimensions_of_bonding": 3, "is_polar": false, "nearest_neighbours_Å": {"La–Se": 3.06, "Sr–Se": 3.08}, "neighbours": {"Sr": "6 Se at 3.08 Å [SrSe₆ octahedron]", "La": "6 Se at 3.06 Å [LaSe₆ octahedron]", "Se": "3 La at 3.06 Å and 3 Sr at 3.08 Å"}, "lowest_mixture_of_other_formulas": [{"formula": "LaSe", "space_group": "Fm-3m", "share_of_atoms": 0.5, "formation_energy_eV_per_atom": -2.274, "structure_is_from": "the Materials Project"}, {"formula": "SrSe", "space_group": "Fm-3m", "share_of_atoms": 0.5, "formation_energy_eV_per_atom": -2.388, "structure_is_from": "the Materials Project"}], "energy_above_that_mixture_meV_per_atom": 48}, "structure": {"cell": {"a": 4.317, "c": 21.56}, "sites": [["Sr", "3a", 0, 0, 0], ["La", "3b", 0, 0, 0.5], ["Se", "6c", 0, 0, 0.2491]], "relaxed_in": "r²SCAN+rVV10", "before_relaxation": {"source": "a calculated one from the Alexandria database", "space_group": "R-3m", "cell": {"a": 4.341, "c": 21.716}, "sites": [["Sr", "3a", 0, 0, 0], ["La", "3b", 0, 0, 0.5], ["Se", "6c", 0, 0, 0.2485]]}}, "notes_on_the_results": {"notes": ["Through its 6 Se, Sr shares edges with 6 Sr and 6 La, and corners with 6 La. Through its 6 Se, La shares edges with 6 Sr and 6 La, and corners with 6 Sr.", "No lower state came from starting with parallel or opposed spins. The first, coarse run had moments, which died in the relaxation."], "on_the_method": {"known_error": "On compounds with a large volume per atom in our tests, it missed measured formation enthalpies by 0.06 eV per atom and volumes by 1.7% on average. Its competing phases and elements may have used any of our builds. Put on one zero, their energies agreed within 0.13 meV per atom in nine of ten, but about one magnetic run in fifty ended in another state."}}, "run_times": {"relaxation_and_ground_state": ["The learned potential PET-MAD, first guess at the structure, which DFT may not use (4 atoms): 12 s on 4 vCPUs (Intel Xeon).", "r²SCAN+rVV10 single point, 6 runs: from 5 s (4 atoms, 108 k-points, spin-polarised) to 12 s (8 atoms, 128 k-points, spin-polarised, light settings) on 4 vCPUs (AMD EPYC), summing to 53 s.", "r²SCAN+rVV10 single point, 2 runs (8 atoms, 128 k-points, spin-polarised, light settings): 7 s each on 16 vCPUs (AMD EPYC).", "r²SCAN+rVV10 relaxation, 3 runs (4 atoms, 4 steps): from 9 s to 11 s (both of those: 392 k-points, spin-polarised) on 16 vCPUs (AMD EPYC), summing to 29 s.", "r²SCAN+rVV10 single point with band energies (4 atoms, 400 k-points, bands at 229 k-points): 12 s on 4 vCPUs (AMD EPYC).", "Together these used 17 vCPU-minutes."]}}